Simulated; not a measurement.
{"formula": "FeTa3S6", "space_group": "P6_322", "property": "relaxed structure and formation energy", "method": {"name": "r²SCAN", "program": "dft", "known_error": "On magnetic metals in our tests, it missed measured formation enthalpies by 0.08 eV per atom and volumes by 2% on average. Its competing phases and elements may have used any of our builds. Put on one zero, their energies agreed within 0.13 meV per atom in nine of ten, but about one magnetic run in fifty ended in another state."}, "notes": ["A learned potential took the relaxation's first steps, and DFT finished it. No distortion of lower symmetry was looked for, except any that an order of spins or orbitals brings, so the crystal may be unstable against one.", "The values with spin–orbit coupling rest on a further run, with no atom moved and the spins started along c. All the others leave it out.", "The hull is built from a list of measured and predicted phases of these elements, in the same method. Most of those were relaxed by a learned potential and then loosely by DFT, which in a few left the potential's cell as it was.", "In our tests the cohesive energies of 22 transition metals missed by 0.4 eV per atom on average, and a compound carries its elements' errors in proportion.", "The states at the Fermi level are averaged over about 0.1 eV.", "A label such as Ta1 counts that element's sites, in the structure's order.", "The formation energy is relative to ferromagnetic bcc Fe, bcc Ta and orthorhombic S₈.", "Our list of phases has no other structure of this formula, so none was compared.", "Without a U, r²SCAN can turn an insulating sulfide or selenide with moments into a metal, as r²SCAN did GaV₄S₈ in our tests, though most such metals had no gap in HSE06 either.", "r²SCAN can give a metal moments that are too large, or that the real one lacks, and can choose the wrong order."], "caution": "Some of these results are doubtful; see the notes after them.", "values": {"formation_energy_eV_per_atom": -1.159, "energy_above_hull_meV_per_atom": 0, "cohesive_energy_eV_per_atom": 5.79, "band_gap_eV": 0.0, "states_at_fermi_level_per_eV_per_atom": 0.34, "unenhanced_sommerfeld_coefficient_mJ_per_K2_per_mol_of_atoms": 0.8, "density_g_per_cm3": 7.4, "volume_Å3_per_atom": 17.75, "magnetic_order": "antiferromagnetic", "kind_of_order_is_decided_in_this_method": true, "net_moment_μB_per_formula_unit": 0.0, "formation_energy_with_spin_orbit_eV_per_atom": -1.154, "band_gap_with_spin_orbit_eV": 0.0, "states_at_fermi_level_with_spin_orbit_per_eV_per_atom": 0.35, "dimensions_of_bonding": 3, "is_polar": false, "nearest_neighbours_Å": {"Fe–S": 2.45, "Ta–S": 2.47}, "neighbours": {"Fe": "6 S at 2.45 Å and 2 Ta at 3.10 Å [FeS₆ octahedron, angles 86 to 94°]", "Ta1": "6 S at 2.47 Å and 6 Ta at 3.33 Å [TaS₆ trigonal prism]", "Ta2": "6 S (3 at 2.47 and 3 at 2.49 Å), 1 Fe at 3.10 Å and 6 Ta at 3.33 Å [TaS₆ trigonal prism]", "S": "1 Fe at 2.45 Å and 3 Ta (2 at 2.47 and 1 at 2.49 Å)"}, "lowest_mixture_of_other_formulas": [{"formula": "FeTa4S8", "space_group": "P6_3/mmc", "share_of_atoms": 0.975, "formation_energy_eV_per_atom": -1.175, "structure_is_from": "the Materials Project"}, {"formula": "Fe", "share_of_atoms": 0.025}], "energy_above_that_mixture_meV_per_atom": -14}, "measured": ["The measured magnetic order is ferromagnetic, at 10 K, by magnetisation measurements, on a single crystal (Miao et al., Frontiers in Physics, 2022).", "The measured Curie temperature is 37 K, from the magnetisation's temperature dependence, on a single crystal (Miao et al., Frontiers in Physics, 2022).", "The measured direction of the moments is along c, at 10 K, by magnetisation measurements, on a single crystal (Miao et al., Frontiers in Physics, 2022).", "A real order can be non-collinear, or repeat over a longer distance than any of the few arrangements that are calculated.", "Measured: band gap 0 eV (metallic, no gap)."], "structure": {"cell": {"a": 5.769, "c": 12.318}, "sites": [["Fe", "2c", "1/3", "2/3", 0.25], ["Ta", "2a", 0, 0, 0], ["Ta", "4f", "1/3", "2/3", 0.5018], ["S", "12i", 0, 0.3324, 0.3732]], "relaxed_in": "r²SCAN", "before_relaxation": {"source": "a calculated one from the Materials Project", "space_group": "P6_322", "cell": {"a": 5.744, "c": 11.851}, "sites": [["Fe", "2c", "1/3", "2/3", 0.25], ["Ta", "2a", 0, 0, 0], ["Ta", "4f", "1/3", "2/3", 0.5047], ["S", "12i", 0.0051, 0.3365, 0.3678]]}}, "notes_on_the_results": {"notes": ["Through its 6 S, Fe shares faces with 2 Ta, and corners with 12 Ta. Through its 6 S, Ta1 shares edges with 6 Ta, and corners with 6 Fe. Through its 6 S, Ta2 shares a face with 1 Fe, edges with 6 Ta, and corners with 3 Fe.", "The relaxed crystal is itself among the listed phases, one from the Materials Project, and the Materials Project or the COD lists a sample in its space group.", "A non-collinear magnetic order, of which none was calculated, is likely to be lower.", "In its magnetic order, a distortion shifts atoms by up to 0.01 Å, which is averaged out in the structure that is given."]}, "run_times": {"relaxation_and_ground_state": ["r²SCAN single point, 3 runs (20 atoms): from 15 s (196 k-points, light settings) to 25 s (32 k-points, spin-polarised) on 4 vCPUs (AMD EPYC), summing to 61 s.", "r²SCAN single point, 16 runs (spin-polarised): from 12 s (20 atoms, 75 k-points, light settings) to 3.0 min (40 atoms, 250 k-points) on 16 vCPUs (AMD EPYC), summing to 21 min.", "r²SCAN relaxation, 5 runs (spin-polarised): from 44 s (20 atoms, 196 k-points, 7 steps) to 2.5 min (40 atoms, 60 k-points, 6 steps) on 16 vCPUs (AMD EPYC), summing to 7.0 min.", "r²SCAN single point, 11 runs (spin-polarised): from 28 s (20 atoms, 196 k-points, light settings) to 65 s (20 atoms, 324 k-points) on 16 vCPUs (AMD EPYC), summing to 7.4 min.", "r²SCAN relaxation (20 atoms, 108 k-points, spin-polarised, 7 steps): 2.4 min on 16 vCPUs (AMD EPYC).", "r²SCAN single point with band energies (40 atoms, 250 k-points, bands at 87 k-points, spin-polarised): 4.2 min on 16 vCPUs (AMD EPYC).", "r²SCAN single point with density of states (40 atoms, 45 k-points, 360-point k-mesh for the density of states, spin-polarised): 2.4 min on 16 vCPUs (AMD EPYC).", "r²SCAN+SOC single point with density of states (40 atoms, 45 k-points, 360-point k-mesh for the density of states): 42 min on 16 vCPUs (AMD EPYC).", "Together these used 23 vCPU-hours."]}}